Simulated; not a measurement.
{"material": "amorphous Fe₇₈P₁₂Ta₁₀", "nominal_atomic_percent": {"Fe": 78.0, "P": 12.0, "Ta": 10.0}, "how_its_cells_were_made": "The learned potential PET-OMat-S 1.0 cooled 4 melts of about 100 atoms (starting temperature 1800 to 2100 K) at 19 to 23 K/ps, with its pressure corrected to DFT's, to 45% of their starting temperature, and then to 300 K in a few ps. VASP, in r²SCAN at one k-point, with collinear spin from a ferromagnetic start, then relaxed each glass's atoms and volume at 0 K. So fast a quench leaves more disorder than a real glass has, and the composition may really crystallise or unmix.", "cell": "Number 3 of 3. One cell's values scatter about the glass's.", "atoms_in_the_cell": {"Fe": 78, "P": 12, "Ta": 10}, "structure": {"method": "A learned potential's quench, relaxed in r²SCAN by VASP.", "cubic_cell_side_angstrom": 10.771, "positions_angstrom": {"Fe": [[0.62, 1.32, 9.23], [1.29, 6.15, 10.74], [4.21, 6.63, 4.87], [8.8, 0.19, 1.43], [9.28, 5.85, 7.48], [2.49, 3.12, 2.69], [7.82, 10.15, 3.99], [9.96, 10.16, 9.8], [3.25, 0.0, 5.46], [4.29, 2.0, 6.49], [1.24, 8.7, 10.44], [2.66, 6.05, 6.61], [2.03, 1.42, 7.26], [0.84, 5.55, 8.07], [4.84, 4.26, 7.44], [5.76, 5.72, 3.22], [8.6, 4.34, 5.61], [2.16, 1.86, 0.45], [3.58, 2.44, 9.06], [8.59, 1.21, 9.19], [4.8, 2.44, 0.85], [6.26, 1.02, 5.38], [3.35, 8.64, 3.72], [2.78, 8.38, 6.33], [2.56, 3.75, 7.08], [9.82, 9.6, 5.51], [3.21, 4.1, 0.45], [4.77, 7.85, 2.02], [4.52, 1.85, 3.8], [10.34, 7.77, 3.83], [8.5, 8.51, 2.47], [7.03, 10.36, 9.98], [5.1, 5.77, 0.53], [7.5, 7.25, 8.11], [10.08, 2.3, 0.15], [4.3, 4.19, 4.93], [0.77, 0.04, 0.88], [5.28, 10.13, 3.75], [10.27, 3.7, 3.76], [2.29, 7.67, 8.59], [1.49, 8.25, 2.16], [0.44, 5.76, 2.76], [6.72, 1.3, 2.77], [7.72, 5.86, 10.17], [0.27, 1.84, 2.44], [7.05, 1.61, 0.36], [10.59, 5.69, 5.28], [0.32, 7.59, 6.59], [2.37, 2.32, 4.93], [6.86, 9.02, 6.12], [7.47, 4.34, 8.02], [3.34, 9.6, 0.91], [5.49, 7.96, 10.12], [8.24, 8.37, 10.51], [9.68, 3.3, 8.41], [4.72, 0.38, 10.33], [10.03, 0.79, 7.26], [1.93, 4.63, 4.67], [6.54, 7.93, 3.84], [8.63, 7.43, 5.61], [8.93, 9.2, 7.83], [10.33, 7.51, 9.09], [5.61, 3.83, 9.89], [0.89, 4.03, 1.14], [10.46, 10.23, 3.14], [1.32, 3.6, 9.43], [9.85, 6.77, 1.04], [7.0, 3.46, 4.05], [1.29, 9.3, 4.74], [4.85, 7.46, 7.44], [0.62, 0.76, 5.16], [6.47, 9.65, 1.52], [8.22, 2.25, 6.75], [7.01, 6.98, 1.43], [9.35, 4.43, 1.49], [10.05, 5.01, 9.99], [1.75, 6.98, 4.49], [9.12, 1.51, 4.5]], "P": [[2.48, 10.68, 9.67], [6.4, 9.2, 8.29], [4.68, 0.44, 1.86], [8.67, 2.42, 2.37], [8.01, 3.41, 10.03], [6.32, 3.27, 6.17], [5.84, 5.86, 8.77], [4.76, 8.85, 5.52], [3.21, 7.35, 0.28], [4.68, 3.88, 2.63], [10.18, 9.02, 1.09], [8.13, 0.09, 6.27]], "Ta": [[3.05, 5.85, 2.45], [6.92, 4.08, 1.48], [0.18, 3.19, 6.34], [8.46, 5.9, 3.44], [3.36, 5.45, 9.12], [2.37, 0.25, 2.99], [6.16, 1.82, 8.4], [1.07, 9.8, 7.64], [6.52, 5.86, 5.91], [4.24, 10.35, 7.81]]}}, "density": {"method": "The volume that VASP's r²SCAN gave after the learned potential's quench.", "known_error": "Against 31 measured amorphous metals it was 3% high on average, and its root-mean-square error in a change was 9%.", "g_per_cm3": 8.69}}